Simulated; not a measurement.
{"formula": "KScPuCl6", "space_group": "P-31c", "property": "effective masses", "method": {"name": "r²SCAN+rVV10 without spin–orbit coupling or phonons, as the bare bands' conductivity masses, averaged over each edge's carriers at 300 K", "program": "The DFT code and BoltzTraP2 26.3.1"}, "notes": ["A carrier's mass is the harmonic mean over directions.", "The distance to the next band is the least at one k-point, among the states within 0.1 eV of the edge.", "A density-of-states mass is that of one band with both spins which would hold as many carriers.", "Spin–orbit coupling splits a degenerate valence top, and can make the holes' density-of-states mass lighter.", "The moments are held in their order, which a real crystal may have lost at 300 K. Another order, even of nearly the same energy, can halve or double a heavy mass.", "Values are capped at 50 mₑ. A heavier mass is only rough, and the interpolation's noise can make it far too light.", "In reality an actinide's 5f bands are much changed by spin–orbit coupling and by correlation, which are left out, so the figures for any edge that is made of them are only a rough guide.", "The remaining notes are on the crystal's structure and ground state.", "A partly filled 5f shell has several states in r²SCAN, and a calculation can end in one that is up to 0.1 eV per atom above the lowest, with another gap and another ranking of the magnetic orders.", "r²SCAN puts the filled 5f levels of plutonium too high and the empty ones too low, so the real gap may be much wider than r²SCAN's, as it was by 1.5 to 2 eV in our tests of three dioxides.", "The ground state's two gaps alone don't show whether spin–orbit coupling has inverted the bands.", "With spin–orbit coupling a gap in r²SCAN+rVV10 is usually too narrow, unless the bands are inverted, so it needn't be nearer the real one than the gap without.", "r²SCAN+rVV10 can choose the wrong magnetic order, or give one to a crystal that really has none."], "caution": "Some of these results are doubtful; see the notes after them.", "values": {"electron_mass_mₑ": 17, "electron_masses_by_direction_mₑ": {"in the ab plane": 12, "along c": "over 50"}, "electron_density_of_states_mass_mₑ": 14, "effective_density_of_conduction_states_at_300_K_per_cm3": 1.3e+21, "conduction_bottom_at": "M", "distance_to_the_next_conduction_band_of_its_spin_eV": 0.0, "distance_to_the_conduction_bottom_of_the_other_spin_eV": 0.26, "hole_mass_mₑ": 34, "hole_masses_by_direction_mₑ": {"in the ab plane": 23, "along c": "over 50"}, "hole_density_of_states_mass_mₑ": 18, "effective_density_of_valence_states_at_300_K_per_cm3": 2e+21, "valence_top_at": "Γ", "distance_to_the_next_valence_band_of_its_spin_eV": 0.0, "distance_to_the_valence_top_of_the_other_spin_eV": "over 3"}, "structure": {"cell": {"a": 6.97, "c": 12.732}, "sites": [["K", "2b", 0, 0, 0], ["Sc", "2c", "1/3", "2/3", 0.25], ["Pu", "2d", "2/3", "1/3", 0.25], ["Cl", "12i", 0.0316, 0.3803, 0.135]], "relaxed_in": "r²SCAN+rVV10", "starting_structure": "a calculated one from the Alexandria database"}, "ground_state": {"method": "r²SCAN+rVV10", "program": "dft", "energy_above_hull_meV_per_atom": 41, "magnetic_order": "ferromagnetic", "kind_of_order_is_decided_in_this_method": false}, "notes_on_the_results": {"notes": ["Spin–orbit coupling, which is left out, takes much of r²SCAN+rVV10's gap, so the real masses may be far from these, and even several times lighter.", "Electrons, whose edge lies at M: 11.8 mₑ in the ab plane and 140 along c, with a harmonic mean of 16.9. Their density-of-states mass, that of one band with both spins which would hold as many carriers as all their valleys do, is 14.0 mₑ. Two bands of one spin meet at the edge, to within 5 meV. The other spin's edge lies about 0.26 eV higher.", "Holes, whose edge lies at Γ: 22.8 mₑ in the ab plane and 770 along c, with a harmonic mean of 33.7. Their density-of-states mass, that of one band with both spins which would hold as many carriers as all their valleys do, is 18.4 mₑ. Four bands of one spin meet at the edge, to within 5 meV. The other spin's edge lies about 4.62 eV lower.", "The gap of these bands, 0.32 eV, is well under HSE06's, 1.09, so their edges may be other states than the real ones, or have other shapes.", "The remaining notes are on the crystal's structure and ground state.", "The ground state's moments on plutonium are the spins alone, without the orbital moments that spin–orbit coupling brings. The real moments on plutonium, and their order, may be quite different, or they may vanish.", "The magnetic order is undecided, since the lowest states are too close to rank with confidence."], "on_the_method": {"known_error": "We have no test on magnets or on bands as narrow as its electrons' and holes', whose masses depend strongly on the functional, and whose real carriers often hop as small polarons."}}, "run_times": {"this_property": ["r²SCAN+rVV10 single point with band energies, 4 runs (18 atoms, 75 k-points, spin-polarised): from 23 s (bands at 24 k-points) to 4.0 min (bands at 320 k-points) on 16 vCPUs, summing to 7.3 min.", "BoltzTraP2, band interpolation and Boltzmann transport (18 atoms, 20 bands, 46 irreducible k-points): 7 s on 4 vCPUs (AMD EPYC).", "Together these used 2.0 vCPU-hours."]}}